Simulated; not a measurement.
{"formula": "MnAl0.75Ir0.25", "space_group": "P4/mmm", "property": "random alloy", "of": {"alloy": "MnAl1-xIrx", "x": 0.25}, "method": {"name": "r²SCAN on a special quasirandom cell of 56 atoms, at 0 K and without the entropy of mixing", "program": "The DFT code, and icet 4.0 for the arrangement", "known_error": "We have no test on such alloys, and in our tests on eight alloys of two metals, the mixing energy missed the measured or fitted one by 17 meV per atom on average, and by 48 in Cu–Au."}, "notes": ["In our tests on small cells of metals, the k-points left errors of up to 4 meV per atom in the mixing energy. That couldn't be checked here, and the error may be larger.", "The cell's spins were started in the antiferromagnetic order that was found for MnAl. No other start was tried, so a lower state may exist, and a real alloy's spins may be disordered. The mixing energy is taken from each end member's own lowest state, which for MnIr is antiferromagnetic.", "In our tests on metals, r²SCAN made strong magnets' moments 14% too large on average, and gave moments to many that have no magnetic order, which can also shift a mixing energy.", "The distances are means over each shared site's 12 nearest atoms.", "The formation energy is relative to antiferromagnetic δ-Mn (lower in r²SCAN than its usual form), fcc Al and fcc Ir."], "structure": {"cell": {"a": 2.759, "c": 3.715}, "sites": [["Mn", "1a", 0, 0, 0], [{"Al": 0.75, "Ir": 0.25}, "1d", 0.5, 0.5, 0.5]], "relaxed_in": "r²SCAN", "starting_structure": "one between the relaxed MnAl and MnIr, both begun in the structure of MnAl, which is a calculated one from the Materials Project"}, "values": {"mixing_energy_meV_per_atom": -6.2, "interaction_parameter_eV_per_shared_site": -0.066, "formation_energy_eV_per_atom": -0.367, "net_spin_moment_μB_per_atom": 0.0, "mean_sizes_of_spin_moments_in_atomic_spheres_μB": {"Mn": 3.46}, "density_g_per_cm3": 7.24, "volume_Å3_per_atom": 14.14, "volume_above_vegards_law_percent": 2.4, "mean_nearest_neighbour_distances_Å": {"Mn–Al": 2.69, "Mn–Ir": 2.7, "Al–Al": 2.8, "Al–Ir": 2.7, "Ir–Ir": 2.84}}, "ground_state": {"method": "r²SCAN", "program": "dft", "energy_above_hull_meV_per_atom": 97}, "notes_on_the_results": {"notes": ["Among measured and predicted phases the hull is of Mn3Al (I4/mmm), MnIr2Al4 (R-3m) and Mn, and lies 103 meV per atom below the end members in this structure, from which the mixing energy is taken.", "The structure is the supercell's average, in MnAl's symmetry, and the atoms lie up to 0.12 Å from its sites. A learned potential took the relaxation's first steps, and DFT finished it."]}, "run_times": {"this_property": ["r²SCAN single point, 12 runs: from 3 s (2 atoms, 2,592 k-points, light settings) to 16 s (8 atoms, 648 k-points, spin-polarised, light settings) on 4 vCPUs, summing to 87 s.", "r²SCAN relaxation, 6 runs (spin-polarised): from 5 s (4 atoms, 9×9×9 k-mesh, 4 steps) to 25 s (4 atoms, 800 k-points, 13 steps) on 4 vCPUs, summing to 86 s.", "r²SCAN single point (4 atoms, 1,600 k-points, spin-polarised, light settings): 16 s on 4 vCPUs (Intel Xeon Platinum 8175M).", "r²SCAN single point with band energies (4 atoms, 3,888 k-points, bands at 355 k-points, spin-polarised): 25 s on 4 vCPUs (Intel Xeon 6975P-C).", "The learned potential PET-OMat, first guess at the structure, which DFT may not use (2 atoms): 12 s on 4 vCPUs (Intel Xeon).", "r²SCAN single point, 26 runs (spin-polarised): from 5 s (2 atoms, 360 k-points) to 22 s (4 atoms, 1,750 k-points) on 4 vCPUs (AMD EPYC), summing to 3.9 min.", "r²SCAN single point, 2 runs (spin-polarised): 18 s (8 atoms, 800 k-points, light settings) and 2.5 min (56 atoms, 5×5×5 k-mesh) on 16 vCPUs (AMD EPYC).", "r²SCAN relaxation, 9 runs (spin-polarised): from 4 s (2 atoms, 1,152 k-points, 2 steps) to 29 s (2 atoms, 3,380 k-points, 10 steps) on 4 vCPUs (AMD EPYC), summing to 2.3 min.", "r²SCAN relaxation, 8 runs (spin-polarised): from 9 s (4 atoms, 3,744 k-points, 5 steps) to 5.3 min (56 atoms, 4×4×4 k-mesh, 5 steps) on 16 vCPUs (AMD EPYC), summing to 7.0 min.", "r²SCAN single point with band energies (4 atoms, 3,744 k-points, bands at 354 k-points, spin-polarised): 10 s on 16 vCPUs (AMD EPYC).", "The learned potential PET-OMat, relaxations of the shaken end members, with the choice of their supercell (56 atoms): 14 s on 4 vCPUs (Intel Xeon).", "icet and the learned potential PET-OMat, search for a special quasirandom structure, and its relaxation to start DFT from (56 atoms): 20 s on 4 vCPUs (Intel Xeon).", "Together these used 3.4 vCPU-hours.", "Its runs, timed or not, include those on its pure end members."]}}